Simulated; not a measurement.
{"reaction": "Ge(OMe)4 → Ge(OMe)3 + OMe", "what": "Loss of OMe from tetramethoxygermane as a radical, in the gas", "ligands": {"OMe": "methoxo"}, "about": "Each species is calculated as one uncharged molecule in vacuum, in its lowest form found, whatever its form in a real solid, liquid or vapour. Molecules are chosen to fill series, and some have never been made.", "series": ["Loss of OMe from M(OMe)4 as a radical, in the gas", "Loss of X from GeX4 as a radical, in the gas", "Loss of OMe from Ge(OMe)Z3 as a radical, in the gas", "Loss of OMe from Ge(OMe)ₙMe₄₋ₙ as a radical, in the gas"], "method": {"program": "The DFT code, in Gaussian basis sets, with all electrons and scalar relativity (X2C).", "structures": "Shapes, conformers and spins were searched with the learned potential OrbMol-v2. The lowest few of each spin were then relaxed in PBE0-D3(BJ), which also gave the harmonic vibrations. That used x2c-TZVPPall on C and H, and the energies' basis on other atoms.", "energies": "Single points on those structures, each with a search for lower electronic states, in x2c-TZVPPall (quadruple zeta from K on) with added diffuse functions, and with no counterpoise correction. Open shells are unrestricted, and so is a singlet where that lowers it. Each species has the spin that is lowest in ωB97M-V, which is the main method. ωB97M(2) is a double hybrid.", "CCSD(T)": "On restricted Hartree–Fock orbitals, in x2c-TZVPPall, plus MP2's change on going to x2c-QZVPPall with added diffuse functions. Hf to Hg instead have cc-pwCVTZ-PP and cc-pwCVQZ-PP, with core potentials. The valence is correlated, with any shells just under it, and the rest is frozen. It isn't extrapolated to a complete basis.", "thermal_terms": "An ideal gas at 1 bar, of rigid rotors with PBE0-D3(BJ)'s unscaled harmonic vibrations. The entropy of modes under about 100 cm⁻¹ is damped by Grimme's formula. Only one conformer counts, so entropies and free energies of floppy molecules are rough. All the methods share these terms, and the spin–orbit shift.", "charges_and_bond_orders": "Intrinsic charges and spin populations come from the DFT code's own form of intrinsic atomic orbitals, and bond orders are Wiberg–Mayer indices in similar orbitals.", "spin_orbit_coupling": "Only degenerate radicals' first-order lowering is counted, from their PBE0 orbitals, or for a free atom from the DFT code's built-in PBE atom."}, "check_against_measurements": "This reaction counts as unchecked, as the check had too few cases like it. On 36 measured main-group bond enthalpies (nearly all to H, halogens or alkyls, and none of them to Ga or In), ωB97M-V is off by a mean of 10 kJ/mol (3.1%), and passes the marks that were set beforehand.", "check_of_the_search": "Of 139 random reactions that were searched again, with 2.5 times the effort and other random starts, 0 of 263 species and 2 of 32 saddles came out over 4 kJ/mol lower. The largest fall in a barrier was 41 kJ/mol (13%). The reaction enthalpies moved by a mean of 0.1 kJ/mol (0.04%). That leaves out 1 whose repeat hadn't ended.", "products_less_reactants": {"enthalpy_at_298_K_kJ_per_mol": {"ωB97M-V": 370.4, "PBE0-D3(BJ)": 352.0, "r²SCAN-D4": 341.7, "ωB97M(2)": 384.3, "CCSD(T)": 394.4}, "agreement": "The 5 values agree on its sign. They span 53 kJ/mol, or 14% of ωB97M-V's.", "its_parts_kJ_per_mol": {"ωB97M-V electronic energy": 387.3, "spin–orbit shift": -0.8, "PBE0-D3(BJ) zero-point energy": -18.8, "heating to 298 K": 2.6}, "PBE0-D3(BJ)_entropy_at_298_K_J_per_mol_K": 181, "ωB97M-V_Gibbs_energy_at_1_bar_kJ_per_mol": {"298 K": 316, "500 K": 278, "700 K": 240}, "D3(BJ)_dispersion's_part_of_PBE0's_value_kJ_per_mol": 9.8}, "the_broken_bond_in_PBE0-D3(BJ)": {"ligand": "OMe", "distances_Å": {"Ge–O": 1.749}, "bond_order": 0.78, "relaxed_force_constant_N_per_m": 413, "ligand's_intrinsic_charge_e": -0.42, "ligand's_Bader_charge_e": -0.62, "electronic_energy_to_part_the_unrelaxed_fragments_kJ_per_mol": 388, "their_relaxation_afterwards_kJ_per_mol": {"the rest": -13, "the ligand": -6}}, "ceilings_on_the_rate": {"method": "A rough ceiling, as no path was searched: the equilibrium constant, times the rate at which the two products would rejoin if every collision of hard spheres 5 Å across did so, and at most kT/h. A barrier to rejoining, a change of spin or the need to line up makes the real rate lower, perhaps by powers of ten. It's the forward rate alone, in the high-pressure limit, so a small molecule at a reactor's pressure can be far slower, and a surface far faster. The rates aren't checked against measurements, and an error of 10 kJ/mol changes one 8-fold at 300 °C. The methods share their entropies, whose error can be tenfold too, and isn't in the spread.", "200 °C": {"log10_of_the_rate_per_s": {"ωB97M-V": -21.4, "PBE0-D3(BJ)": -19.3, "r²SCAN-D4": -18.2, "ωB97M(2)": -22.9, "CCSD(T)": -24.0}, "spread_across_methods_in_powers_of_ten": 5.8, "in_ωB97M-V": {"set_by": "the products' parting", "ΔH_kJ_per_mol": 370, "log10_of_the_prefactor_of_exp(−ΔH/RT)_per_s": 19.4}}, "300 °C": {"log10_of_the_rate_per_s": {"ωB97M-V": -14.2, "PBE0-D3(BJ)": -12.5, "r²SCAN-D4": -11.6, "ωB97M(2)": -15.5, "CCSD(T)": -16.4}, "spread_across_methods_in_powers_of_ten": 4.8, "in_ωB97M-V": {"set_by": "the products' parting", "ΔH_kJ_per_mol": 369, "log10_of_the_prefactor_of_exp(−ΔH/RT)_per_s": 19.4}}, "400 °C": {"log10_of_the_rate_per_s": {"ωB97M-V": -9.2, "PBE0-D3(BJ)": -7.8, "r²SCAN-D4": -7.0, "ωB97M(2)": -10.3, "CCSD(T)": -11.1}, "spread_across_methods_in_powers_of_ten": 4.1, "in_ωB97M-V": {"set_by": "the products' parting", "ΔH_kJ_per_mol": 368, "log10_of_the_prefactor_of_exp(−ΔH/RT)_per_s": 19.4}}}, "species": [{"species": "Ge(OMe)4", "name": "tetramethoxygermane", "formula": "C4H12GeO4", "spin": "singlet", "starts_relaxed": {"by the learned potential": 32, "by DFT, until clearly higher": 3}, "in_PBE0-D3(BJ)": {"bonds_to_the_centre": [{"ligand": "OMe", "count": 4, "distances_Å": {"Ge–O": 1.749}, "bond_order": 0.78, "relaxed_force_constant_N_per_m": 413, "ligand's_intrinsic_charge_e": -0.42}], "angles_degrees": {"O–Ge–O": [107, 114]}, "centre's_charge_e": {"intrinsic": 1.67, "Bader": 2.49}, "dipole_moment_D": 0.04, "highest_filled_level_eV": -8.12, "orbital_gap_eV": 7.87, "zero_point_energy_kJ_per_mol": 443.4, "entropy_at_298_K_J_per_mol_K": 492, "strongest_harmonic_infrared_bands_[cm⁻¹,km/mol]": [[680, 215], [1105, 860], [3023, 248], [3092, 109], [3122, 96]], "atoms_Å": "Ge 0.000 0.000 0.000; C -1.197 -0.711 2.353; O -0.391 -1.138 1.269; H -1.298 -1.555 3.037; H -0.740 0.125 2.889; H -2.196 -0.412 2.020; C -1.924 -0.510 -1.874; O -1.359 0.453 -1.002; H -1.185 -0.894 -2.583; H -2.352 -1.352 -1.322; H -2.723 -0.019 -2.430; C 2.295 -1.417 -0.462; O 1.173 -0.774 -1.039; H 2.931 -0.710 0.080; H 2.875 -1.852 -1.276; H 1.994 -2.215 0.223; C 0.782 2.621 -0.007; O 0.577 1.458 0.774; H 1.571 2.474 -0.752; H -0.132 2.929 -0.521; H 1.091 3.419 0.670"}}, {"species": "Ge(OMe)3", "name": "trimethoxogermanium", "formula": "C3H9GeO3", "spin": "doublet", "⟨S²⟩_in_ωB97M-V": 0.755, "starts_relaxed": {"by the learned potential": 32, "by DFT, until clearly higher": 3}, "in_PBE0-D3(BJ)": {"bonds_to_the_centre": [{"ligand": "OMe", "count": 3, "distances_Å": {"Ge–O": 1.777}, "bond_order": 0.84, "relaxed_force_constant_N_per_m": 339, "ligand's_intrinsic_charge_e": -0.39}], "angles_degrees": {"O–Ge–O": [106]}, "centre's_charge_e": {"intrinsic": 1.18, "Bader": 1.78}, "centre's_intrinsic_spin_population": 0.57, "dipole_moment_D": 0.9, "highest_filled_level_eV": -6.32, "orbital_gap_eV": 3.15, "zero_point_energy_kJ_per_mol": 329.1, "entropy_at_298_K_J_per_mol_K": 440, "strongest_harmonic_infrared_bands_[cm⁻¹,km/mol]": [[618, 190], [1096, 602], [3019, 233], [3086, 86], [3115, 56]], "atoms_Å": "Ge 0.000 0.000 0.000; C -0.458 1.949 1.920; O 0.005 1.667 0.616; H 0.214 1.547 2.686; H -0.484 3.034 2.028; H -1.463 1.553 2.089; C -2.105 -1.771 -0.355; O -1.625 -0.635 0.335; H -2.022 -1.654 -1.439; H -3.158 -1.889 -0.094; H -1.577 -2.682 -0.056; C 1.093 0.962 -2.361; O 0.112 0.136 -1.768; H 0.889 0.990 -3.433; H 2.102 0.562 -2.217; H 1.058 1.982 -1.969"}}, {"species": "OMe", "name": "methoxyl radical", "formula": "CH3O", "smiles": "C[O]", "spin": "doublet", "⟨S²⟩_in_ωB97M-V": 0.754}], "run_times": ["search over shapes, conformers and spins, with the learned potential OrbMol-v2, 3 runs (5 to 21 atoms): 16 to 188 s each on 4 vCPUs (AMD EPYC).", "PBE0-D3(BJ) relaxations and vibrations, in the DFT code, 2 runs (16 to 21 atoms): 301 to 346 s each on 8 vCPUs (AMD EPYC).", "single points in four functionals, with PBE0's charges and bond orders, in the DFT code, 2 runs (16 to 21 atoms): 71 to 140 s each on 8 vCPUs (AMD EPYC).", "PBE0-D3(BJ) relaxations and vibrations, in the DFT code (5 atoms): 26 s on 4 vCPUs (AMD EPYC).", "single points in four functionals, with PBE0's charges and bond orders, in the DFT code (5 atoms): 17 s on 4 vCPUs (AMD EPYC).", "CCSD(T) in a triple-zeta basis, and MP2 in a quadruple-zeta one, in the DFT code, 2 runs (16 to 21 atoms): 414 to 686 s each on 32 vCPUs (AMD EPYC).", "CCSD(T) in a triple-zeta basis, and MP2 in a quadruple-zeta one, in the DFT code, in which at least one calculation stopped for want of memory (16 atoms): 103 s on 16 vCPUs (AMD EPYC).", "CCSD(T) in a triple-zeta basis, and MP2 in a quadruple-zeta one, in the DFT code (5 atoms): 16 s on 4 vCPUs (AMD EPYC).", "PBE0-D3(BJ) single points of the two unrelaxed fragments, in the DFT code (16 atoms): 8 s on 8 vCPUs (AMD EPYC)."]}